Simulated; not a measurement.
{"formula": "LaY2Au6", "space_group": "Immm", "property": "relaxed structure and formation energy", "method": {"name": "r²SCAN", "program": "our DFT code", "known_error": "On alloys and other crystals with few anions or none in our tests, it missed measured formation enthalpies by 0.05 eV per atom and volumes by 1.5% on average. Its competing phases and elements may have used any of our builds. Put on one zero, their energies agreed within 0.13 meV per atom in nine of ten, but about one magnetic run in fifty ended in another state."}, "notes": ["A learned potential took the relaxation's first steps, and DFT finished it. No distortion of lower symmetry was looked for, except any that an order of spins or orbitals brings, so the crystal may be unstable against one.", "The values with spin–orbit coupling rest on a further run, with no atom moved. All the others leave it out. In our tests on six compounds, our DFT code and VASP differed by 0.01 eV per atom on average in the coupling's effect on the formation energy.", "The hull is built from a list of measured and predicted phases of these elements, in the same method. Most of those were relaxed by a learned potential and then loosely by DFT, which in a few left the potential's cell as it was.", "In our tests the cohesive energies of 22 transition metals missed by 0.4 eV per atom on average, and a compound carries its elements' errors in proportion.", "The states at the Fermi level are averaged over about 0.1 eV.", "A label such as Au1 counts that element's sites, in the structure's order.", "The formation energy is relative to double hcp La, hcp Y (ferromagnetic in r²SCAN, unlike the real metal; the moments lower that metal by about 40 meV per Y atom) and fcc Au.", "Our list of phases has no other structure of this formula, so none was compared."], "values": {"formation_energy_eV_per_atom": -0.823, "energy_above_hull_meV_per_atom": 84, "cohesive_energy_eV_per_atom": 4.46, "band_gap_eV": 0.0, "states_at_fermi_level_per_eV_per_atom": 0.49, "unenhanced_sommerfeld_coefficient_mJ_per_K2_per_mol_of_atoms": 1.16, "density_g_per_cm3": 12.0, "volume_Å3_per_atom": 23.04, "magnetic_order": "none", "formation_energy_with_spin_orbit_eV_per_atom": -0.839, "band_gap_with_spin_orbit_eV": 0.0, "states_at_fermi_level_with_spin_orbit_per_eV_per_atom": 0.49, "dimensions_of_bonding": 3, "is_polar": false, "nearest_neighbours_Å": {"Au–Au": 2.75, "Y–Au": 3.0, "La–Au": 3.05}, "neighbours": {"La": "12 Au (4 at 3.05 and 8 at 3.53 Å) and 2 La at 3.77 Å", "Y": "10 Au (2 at 3.00, 4 at 3.04 and 4 at 3.11 Å)", "Au1": "3 Au (1 at 2.75 and 2 at 2.78 Å), 2 La at 3.05 Å and 4 Y at 3.11 Å", "Au2": "4 Au (1 at 2.78, 1 at 2.90 and 2 at 2.94 Å), 3 Y (1 at 3.00 and 2 at 3.04 Å) and 2 La at 3.53 Å"}, "shortest_distances_of_other_pairs_Å": {"Y–Y": 3.77}, "lowest_mixture_of_other_formulas": [{"formula": "YAu2", "space_group": "I4/mmm", "share_of_atoms": 0.667, "formation_energy_eV_per_atom": -0.919, "structure_is_from": "the Materials Project"}, {"formula": "LaAu2", "space_group": "Imma", "share_of_atoms": 0.333, "formation_energy_eV_per_atom": -0.883, "structure_is_from": "the Materials Project"}], "energy_above_that_mixture_meV_per_atom": 84}, "structure": {"cell": {"a": 3.766, "b": 7.542, "c": 14.599}, "sites": [["La", "2a", 0, 0, 0], ["Y", "4j", 0.5, 0, 0.3588], ["Au", "4h", 0, 0.1824, 0.5], ["Au", "8l", 0, 0.3079, 0.3213]], "relaxed_in": "r²SCAN", "before_relaxation": {"source": "a calculated one from the Alexandria database", "space_group": "Immm", "cell": {"a": 3.717, "b": 7.697, "c": 14.734}, "sites": [["La", "2a", 0, 0, 0], ["Y", "4j", 0.5, 0, 0.3585], ["Au", "4h", 0, 0.1809, 0.5], ["Au", "8l", 0, 0.3109, 0.3222]]}}, "notes_on_the_results": {"notes": ["No lower state came from starting with parallel spins."]}, "run_times": {"relaxation_and_ground_state": ["The learned potential PET-MAD, first guess at the structure, which DFT may not use (9 atoms): 11 s on 4 vCPUs (Intel Xeon).", "Our DFT code, r²SCAN single point, 5 runs (9 atoms): from 11 s (160 k-points, light settings) to 28 s (540 k-points) on 4 vCPUs (Intel Xeon), summing to 1.8 min.", "Our DFT code, r²SCAN relaxation, 2 runs (9 atoms): 17 s (192 k-points, 6 steps) and 21 s (540 k-points, 5 steps) on 16 vCPUs (Intel Xeon).", "Our DFT code, r²SCAN single point with band energies (9 atoms, 288 k-points, bands at 193 k-points): 16 s on 16 vCPUs (Intel Xeon).", "Our DFT code, r²SCAN single point with density of states (9 atoms, 80 k-points, 640-point k-mesh for the density of states): 21 s on 4 vCPUs (Intel Xeon).", "Our DFT code, r²SCAN+SOC single point with density of states (9 atoms, 80 k-points, 640-point k-mesh for the density of states): 55 s on 16 vCPUs (Intel Xeon).", "Together these used 38 vCPU-minutes."]}}